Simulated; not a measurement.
{"formula": "AgGa5", "space_group": "P4/mmm", "property": "electric field gradients and quadrupole couplings", "method": {"name": "r²SCAN", "program": "dft", "known_error": "In our tests on 74 crystals, 83 quadrupole couplings of various elements lay typically 10% from the measured ones, and within 25% four times in five, though small ones can be far off."}, "notes": ["The gradients are for atoms at rest. Vzz is the tensor's principal value of largest size. A coupling is the size of eQVzz/h, for the isotope's tabulated quadrupole moment Q (Stone, IAEA, INDC(NDS)-0833, 2021). A site's number counts its element's sites in the structure's order."], "caution": "Some of these results are doubtful; see the notes after them.", "structure": {"cell": {"a": 2.965, "c": 11.931}, "sites": [["Ag", "1a", 0, 0, 0], ["Ga", "1d", 0.5, 0.5, 0.5], ["Ga", "2g", 0, 0, 0.332], ["Ga", "2h", 0.5, 0.5, 0.166]], "relaxed_in": "r²SCAN", "starting_structure": "a calculated one from the Alexandria database"}, "values": {"sites": {"Ag": {"Vzz_1e21_V_per_m2": null}, "Ga1": {"Vzz_1e21_V_per_m2": -0.76, "asymmetry": 0.0, "Vzz_axis": "along c", "isotope": "69Ga", "quadrupole_coupling_size_MHz": 3.15, "highest_NQR_line_MHz": 1.58}, "Ga2": {"Vzz_1e21_V_per_m2": -0.68, "asymmetry": 0.0, "Vzz_axis": "along c", "isotope": "69Ga", "quadrupole_coupling_size_MHz": 2.81, "highest_NQR_line_MHz": 1.41}, "Ga3": {"Vzz_1e21_V_per_m2": -0.89, "asymmetry": 0.0, "Vzz_axis": "along c", "isotope": "69Ga", "quadrupole_coupling_size_MHz": 3.7, "highest_NQR_line_MHz": 1.85}}}, "ground_state": {"method": "r²SCAN", "program": "dft", "energy_above_hull_meV_per_atom": 125, "magnetic_order": "none"}, "notes_on_the_results": {"notes": ["In 10²¹ V/m², Vzz comes out as +0.25 (asymmetry 0.00) at Ag. That isn't given as a value, since it changes much with the k-points.", "At Ga1, a coarser mesh of k-points changes the gradient by 6%.", "At Ga2, a coarser mesh of k-points changes the gradient by 8%.", "By Löwdin's projections, Ga1's p orbital along the axis of Vzz holds 0.60 electrons, and the two across it 0.59 each on average; Ga2's p orbital along the axis of Vzz holds 0.60 electrons, and the two across it 0.59 each on average; Ga3's p orbital along the axis of Vzz holds 0.74 electrons, and the two across it 0.66 each on average. These counts move charge from anions to cations, so they compare only between sites with like neighbours, and to about 0.03 electron. In our tests an imbalance of under 0.2 electron followed the gradient poorly."]}, "run_times": {"this_property": ["r²SCAN single point with electric field gradients (6 atoms, 3,920 k-points): 11 s on 16 vCPUs (AMD EPYC).", "r²SCAN single point with electric field gradients (6 atoms, 1,800 k-points): 21 s on 4 vCPUs (AMD EPYC).", "r²SCAN single point (6 atoms, 864 k-points): 15 s on 4 vCPUs (AMD EPYC).", "Together these used 5.3 vCPU-minutes."]}}